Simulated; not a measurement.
{"formula": "Zr6AlSb2", "space_group": "P-62m", "property": "relaxed structure and formation energy", "method": {"name": "r²SCAN", "program": "dft", "known_error": "On compounds other than oxides and halides in our tests, it missed measured formation enthalpies by 0.06 eV per atom and volumes by 1.6% on average. Its competing phases and elements may have used one too. Put on one zero, their energies agreed within 0.13 meV per atom in nine of ten, but about one magnetic run in fifty ended in another state."}, "notes": ["A learned potential took the relaxation's first steps, and DFT finished it. No distortion of lower symmetry was looked for, except any that an order of spins or orbitals brings, so the crystal may be unstable against one.", "The values with spin–orbit coupling rest on a further run, with no atom moved. All the others leave it out.", "The hull is built from a list of measured and predicted phases of these elements, in the same method. Most of those were relaxed by a learned potential and then loosely by DFT, which in a few left the potential's cell as it was.", "In our tests the cohesive energies of 22 transition metals missed by 0.4 eV per atom on average, and a compound carries its elements' errors in proportion.", "The states at the Fermi level are averaged over about 0.1 eV.", "A label such as Zr1 counts that element's sites, in the structure's order.", "The formation energy is relative to ω-Zr (lower in r²SCAN than its usual form), fcc Al and rhombohedral Sb.", "Our list of phases has no other structure of this formula, so none was compared."], "structure": {"cell": {"a": 7.624, "c": 3.986}, "sites": [["Zr", "3f", 0.4017, 0, 0], ["Zr", "3g", 0.7558, 0, 0.5], ["Al", "1a", 0, 0, 0], ["Sb", "2d", "1/3", "2/3", 0.5]], "relaxed_in": "r²SCAN", "before_relaxation": {"source": "a calculated one from the Alexandria database", "space_group": "P-62m", "cell": {"a": 7.658, "c": 3.964}, "sites": [["Zr", "3f", 0.4016, 0, 0], ["Zr", "3g", 0.7543, 0, 0.5], ["Al", "1a", 0, 0, 0], ["Sb", "2d", "1/3", "2/3", 0.5]]}}, "values": {"formation_energy_eV_per_atom": -0.674, "energy_above_hull_meV_per_atom": 0, "cohesive_energy_eV_per_atom": 5.43, "band_gap_eV": 0.0, "states_at_fermi_level_per_eV_per_atom": 0.3, "unenhanced_sommerfeld_coefficient_mJ_per_K2_per_mol_of_atoms": 0.71, "density_g_per_cm3": 6.77, "volume_Å3_per_atom": 22.3, "magnetic_order": "none", "formation_energy_with_spin_orbit_eV_per_atom": -0.674, "band_gap_with_spin_orbit_eV": 0.0, "states_at_fermi_level_with_spin_orbit_per_eV_per_atom": 0.3, "dimensions_of_bonding": 3, "is_polar": false, "nearest_neighbours_Å": {"Zr–Al": 2.73, "Zr–Sb": 2.94}, "neighbours": {"Zr1": "4 Sb at 3.06 Å, 1 Al at 3.06 Å and 6 Zr (4 at 3.33 and 2 at 3.36 Å)", "Zr2": "2 Al at 2.73 Å, 2 Sb at 2.94 Å and 8 Zr (2 at 3.22, 4 at 3.33 and 2 at 3.36 Å)", "Al": "9 Zr (6 at 2.73 and 3 at 3.06 Å) [tricapped trigonal prism]", "Sb": "9 Zr (3 at 2.94 and 6 at 3.06 Å)"}, "shortest_distances_of_other_pairs_Å": {"Al–Al": 3.99, "Sb–Sb": 3.99}, "lowest_mixture_of_other_formulas": [{"formula": "Zr5AlSb2", "space_group": "I4/mcm", "share_of_atoms": 0.889, "formation_energy_eV_per_atom": -0.755, "structure_is_from": "our own calculations"}, {"formula": "Zr", "share_of_atoms": 0.111}], "energy_above_that_mixture_meV_per_atom": -3}, "notes_on_the_results": {"notes": ["The relaxed crystal is itself among the listed phases, one from Alexandria.", "No lower state came from starting with parallel spins."]}, "run_times": {"relaxation_and_ground_state": ["The learned potential PET-MAD, first guess at the structure, which DFT may not use (9 atoms): 15 s on 4 vCPUs (AMD EPYC).", "r²SCAN single point, 5 runs (9 atoms): from 10 s (225 k-points, light settings) to 19 s (637 k-points) on 4 vCPUs (AMD EPYC), summing to 82 s.", "r²SCAN relaxation (9 atoms, 250 k-points, 6 steps): 28 s on 4 vCPUs (AMD EPYC).", "r²SCAN single point with band energies (9 atoms, 250 k-points, bands at 128 k-points): 15 s on 16 vCPUs (AMD EPYC).", "r²SCAN single point with density of states (9 atoms, 128 k-points, 1,024-point k-mesh for the density of states): 25 s on 4 vCPUs (AMD EPYC).", "r²SCAN+SOC single point with density of states (9 atoms, 128 k-points, 1,024-point k-mesh for the density of states): 26 s on 16 vCPUs (AMD EPYC).", "Together these used 21 vCPU-minutes."]}}